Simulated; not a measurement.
{"film": "amorphous In–Ga oxide (In:Ga = 1:5)", "defect": "an oxygen vacancy", "method": "Plane-wave PAW DFT in VASP 6.6.1, with the potentials In_d, Ga_d_GW, Zn, O and H, at 450 eV, in a periodic amorphous cell of about 72 metal atoms, made self-consistent at the one k-point (¼, ¼, ¼). Each run begins with a rough one in PBEsol, which in a charged cell gives a BRMIX warning, as it starts from neutral atoms. Every run is a single point at a structure that r²SCAN relaxed in our DFT code, in a cell that a learned potential had quenched. A defect's structure is a minimum from a search about one site. It needn't be the lowest there, nor its charge the stable one. The cell has one defect for about 100 O, and a uniform background cancels any charge. Its O are matched to the perfect film's by the least movement, which also names any vacant site, and a distance from the defect is from the nearest of that site and its H. The O K edge is the absorption of X-rays by one O's 1s electron, in the dipole approximation, as the mean of three polarisations. The cell is made self-consistent, without spin, with a whole 1s electron or half of one taken from that O and from the cell, in the meta-GGA r²SCAN or LAK. With that density held, the empty levels are found at four special k-points. A line's energy is its level, plus the cost in total energy of the whole hole in the same functional, plus one constant for each method, which puts crystalline ZnO's highest peak at 537.6 eV, the median of seven published spectra, which span 1.1 eV. Lines are Gaussians, 1 eV wide at half height, and there are no vibrations or excitations of a second electron. Everything is for 528 to 548 eV. The edge is where the cross-section first reaches 0.25 Mb, the mean energy is weighted by it, and a peak is a maximum that stands out by 3% of the highest. An initial-state shift is the depth of r²SCAN's 1s level with no hole, less the mean in the perfect cell. For that, the levels of the half of the atoms that lie furthest from the defect are aligned with the perfect cell's. The O is the hydroxyl's, or at a vacancy the one within 4 Å whose level the vacancy changes most, up or down. It's compared with the O at the same site of the perfect film. A film's spectrum would be the mean over all its O. In, Ga and Zn count as bonded to O within 2.65, 2.35 and 2.5 Å, and to H within 2.45, 2.2 and 2.25, and H to O within 1.3.", "film's_making": "The film is modelled by 8 cubic, periodic and stoichiometric cells of 180 atoms, with no surface and no hydrogen of their own. A learned potential cooled each from a melt, at 10 K/ps from 1,900 to 700 K, at no pressure. r²SCAN relaxed the cells to zero pressure, though a cube keeps a shear stress of about 1 GPa, and aged them: it put a vacancy (neutral, and +2) or a proton at each O, or a hydride beside each metal atom, relaxed, undid that and relaxed again, and kept any form that was over 0.04 eV lower with no O–O or metal–metal bond. A wider search can still find lower ones. A sputtered or ALD film isn't made so, and its structure may differ.", "known_errors": "At three sites in r²SCAN with a whole hole, a 3×3×3 mesh in place of the four k-points changed the cross-section by 1% on average, and moved the edge and peaks by at most 0.1 eV, though a faint peak can come or go. No larger cell was tried, and no second code has repeated a spectrum.", "lab_check": "Six measured peaks of crystalline β-Ga₂O₃, In₂O₃ and Mg(OH)₂ were compared with our nearest ones. On the scale that we had fixed beforehand, from the highest peaks of ZnO and MgO, r²SCAN's with a whole hole were 1.0 eV off on average, or 30% of the peaks' spacing, which misses our bar of 15%. That matched different peaks of MgO, so after seeing the spectra we set the scale here on ZnO alone. On it the miss is 0.5 eV (15%) with a whole hole in either functional, which is no fresh test. Half a hole does as well on the oxides, but gives no separate first peak in the hydroxide. The heights weren't checked, and we found no measured spectrum of a film like these or of a defect.", "series": "O K edges: oxygen vacancies in amorphous In–Ga oxide (In:Ga = 1:5)", "cell": {"name": "cell 1, site 114", "atoms_with_no_defect": "In12 Ga60 O108", "side_Å": 12.97, "film's_density_g/cm³": 5.5}, "charge": "0", "metals_about_the_vacant_site_in_the_perfect_film": "Ga3", "atoms_within_4_Å_of_the_defect_or_described_below,_by_their_numbers_in_this_cell,_xyz_in_Å": "the vacant site: 0.00 0.00 0.00; Ga 38: 0.20 0.02 1.43; Ga 36: 1.19 -0.31 -0.92; Ga 52: -1.53 0.85 -1.49; O 87: -0.08 -0.10 -2.48; O 108: -0.41 2.26 -1.07; O 104: -2.15 -0.87 -1.08; Ga 12: -0.76 -2.03 -1.57; O 114: -1.50 0.34 2.24; O 146: 1.06 -2.16 -1.32; O 120: 1.69 1.16 1.86; O 172: 0.53 -1.71 2.28; O 92: -2.70 1.69 -0.11; O 130: 2.87 0.01 -1.59; O 142: -1.21 -3.13 -0.04; Ga 19: 1.76 2.80 0.90; O 148: 2.11 2.68 -0.93; Ga 39: -0.08 -3.29 1.46; O 99: 0.12 3.46 1.35; In 3: -3.67 0.53 1.25; In 11: -1.59 3.63 0.03; Ga 13: 0.65 3.23 -2.25", "about_this_form": ["The film doesn't go back once this defect is undone, so its changes include a lasting rearrangement."], "O": "atom 172", "is": "the most changed O within 4 Å", "neighbours_(and_how_many_O_each_metal_has)": "Ga at 1.86 Å (4 O), Ga at 1.88 Å (4 O), Ga at 1.96 Å (3 O)", "from_the_defect_Å": 2.9, "in_the_perfect_film": "Ga at 1.81 Å (4 O), Ga at 1.85 Å (4 O), Ga at 1.97 Å (5 O)", "moved_from_there_Å": 0.25, "initial-state_shift_in_r²SCAN_eV": 0.73, "of_which_the_change_from_the_perfect_film_eV": 0.54, "absorption_in_the_perfect_film": {"cross-section_in_Mb_at_every_0.5_eV_from_528_eV": {"r²SCAN, whole hole": "0.00 0.00 0.00 0.00 0.00 0.00 0.00 0.01 0.06 0.13 0.24 0.40 0.65 1.06 1.26 1.17 1.10 1.09 1.11 1.03 0.84 0.71 0.64 0.59 0.55 0.51 0.47 0.40 0.36 0.39 0.38 0.33 0.33 0.37 0.40 0.39 0.36 0.33 0.31 0.31 0.34", "r²SCAN, half a hole": "0.00 0.00 0.00 0.00 0.00 0.00 0.01 0.02 0.06 0.11 0.18 0.27 0.44 0.71 0.96 1.10 1.16 1.20 1.27 1.22 1.18 1.07 0.92 0.85 0.80 0.71 0.61 0.51 0.51 0.52 0.45 0.40 0.43 0.48 0.49 0.46 0.41 0.37 0.35 0.36 0.38", "LAK, whole hole": "0.00 0.00 0.00 0.00 0.00 0.00 0.00 0.02 0.07 0.14 0.26 0.42 0.69 1.09 1.26 1.22 1.18 1.11 1.02 0.88 0.71 0.63 0.60 0.56 0.52 0.47 0.44 0.39 0.36 0.38 0.38 0.35 0.34 0.37 0.39 0.37 0.34 0.31 0.29 0.30 0.34"}, "peaks_in_eV_(and_Mb)": {"r²SCAN, whole hole": "535.0 (1.26), 545.1 (0.40)", "r²SCAN, half a hole": "537.0 (1.27), 544.8 (0.49)", "LAK, whole hole": "535.0 (1.26), 545.0 (0.39)"}, "edge_eV": {"r²SCAN, whole hole": 533.03, "r²SCAN, half a hole": 533.41, "LAK, whole hole": 532.98}, "mean_energy_eV": {"r²SCAN, whole hole": 538.79, "r²SCAN, half a hole": 539.3, "LAK, whole hole": 538.71}}, "absorption_with_the_defect": {"cross-section_in_Mb_at_every_0.5_eV_from_528_eV": {"r²SCAN, whole hole": "0.00 0.00 0.00 0.00 0.00 0.00 0.00 0.01 0.04 0.11 0.22 0.54 0.88 1.18 1.42 1.33 1.14 0.96 0.99 1.07 0.90 0.67 0.56 0.49 0.44 0.38 0.37 0.40 0.36 0.34 0.37 0.36 0.35 0.36 0.33 0.35 0.39 0.38 0.36 0.33 0.31", "r²SCAN, half a hole": "0.00 0.00 0.00 0.00 0.00 0.00 0.00 0.02 0.06 0.11 0.23 0.38 0.52 0.78 1.15 1.36 1.29 1.16 1.29 1.39 1.27 1.05 0.84 0.71 0.61 0.55 0.55 0.49 0.44 0.46 0.44 0.43 0.43 0.41 0.41 0.45 0.45 0.43 0.40 0.36 0.34", "LAK, whole hole": "0.00 0.00 0.00 0.00 0.00 0.00 0.00 0.01 0.05 0.12 0.25 0.59 0.91 1.22 1.38 1.29 1.14 0.98 0.98 0.98 0.79 0.60 0.52 0.47 0.42 0.36 0.36 0.39 0.35 0.33 0.36 0.36 0.35 0.35 0.32 0.34 0.38 0.37 0.34 0.32 0.31"}, "peaks_in_eV_(and_Mb)": {"r²SCAN, whole hole": "535.1 (1.42), 537.4 (1.08), 546.1 (0.40)", "r²SCAN, half a hole": "535.6 (1.37), 537.4 (1.39), 545.7 (0.46)", "LAK, whole hole": "535.0 (1.38), 541.5 (0.39), 546.1 (0.38)"}, "edge_eV": {"r²SCAN, whole hole": 533.06, "r²SCAN, half a hole": 533.06, "LAK, whole hole": 533.01}, "mean_energy_eV": {"r²SCAN, whole hole": 538.62, "r²SCAN, half a hole": 539.06, "LAK, whole hole": 538.55}}, "change_from_the_perfect_film_eV": {"edge": {"r²SCAN, whole hole": 0.03, "r²SCAN, half a hole": -0.36, "LAK, whole hole": 0.03}, "mean energy": {"r²SCAN, whole hole": -0.17, "r²SCAN, half a hole": -0.24, "LAK, whole hole": -0.16}}, "run_times": ["r²SCAN ground state, with core levels and field gradients, in VASP, 2 runs (179 to 180 atoms): 590 to 665 s each on 16 vCPUs (Intel Xeon).", "r²SCAN single point with a core hole, and its absorption at that density, in VASP, 2 runs (179 to 180 atoms): 2,184 to 2,941 s each on 16 vCPUs (Intel Xeon).", "r²SCAN single point with half a core hole, and its absorption at that density, in VASP, 2 runs (179 to 180 atoms): 1,512 to 3,145 s each on 16 vCPUs (AMD EPYC).", "LAK single point with a core hole, and its absorption at that density, in VASP, 2 runs (179 to 180 atoms): 2,338 to 3,154 s each on 16 vCPUs (AMD EPYC, Intel Xeon).", "LAK ground state, with core levels and field gradients, in VASP, 2 runs (179 to 180 atoms): 637 to 948 s each on 16 vCPUs (AMD EPYC)."]}